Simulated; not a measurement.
{"formula": "FeGa2Se4", "space_group": "I-4", "property": "band gap", "method": {"name": "HSE06, without phonons or spin–orbit coupling", "program": "dft", "known_error": "In our tests on 44 magnetic insulators of 3d metals, HSE06 missed the measured gap, mostly an edge of absorption, by 0.7 eV on average, and was usually too wide."}, "notes": ["Whether the gap is direct is judged in the zone of the magnetic cell, which is twice as large as the crystal's primitive cell and folds its bands.", "HSE06 can open a false gap in a magnetic chalcogenide, pnictide or intermetallic compound of V, Cr, Fe, Co or Ni that is really a metal, or make a real gap far too wide: in one of our tests three times the measured one.", "Excitations within a partly filled d shell can absorb light far below this gap.", "The remaining notes are on the crystal's structure and ground state.", "r²SCAN can choose the wrong magnetic order, or give one to a crystal that really has none."], "caution": "The crystal's structure or ground state is in some doubt; see the notes after the results.", "values": {"band_gap_eV": 2.54, "gap_type": "indirect", "least_direct_gap_eV": 2.68}, "structure": {"cell": {"a": 5.649, "c": 10.729}, "sites": [["Fe", "2a", 0, 0, 0], ["Ga", "2b", 0, 0, 0.5], ["Ga", "2c", 0, 0.5, 0.25], ["Se", "8g", 0.2454, 0.2602, 0.8691]], "relaxed_in": "r²SCAN", "starting_structure": "a calculated one from the Alexandria database"}, "ground_state": {"method": "r²SCAN", "program": "dft", "energy_above_hull_meV_per_atom": 11, "band_gap_eV": 0.58, "magnetic_order": "antiferromagnetic"}, "notes_on_the_results": {"notes": ["The remaining notes are on the crystal's structure and ground state.", "Another structure of this formula, one from the Materials Project in space group P-42m, lies 7 meV per atom below the crystal."]}, "run_times": {"this_property": ["HSE06 single point with band energies (14 atoms, 24 k-points, bands at 6 k-points, spin-polarised): 1.9 min on 16 vCPUs (AMD EPYC)."]}}